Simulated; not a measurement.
{"material": "CoSb on 6H-SiC(000-1)", "family": "contacts to silicon carbide", "design": {"semiconductor": "6H-SiC", "face": "(000-1)", "contact": "CoSb"}, "name": "CoSb on 6H-SiC(000-1)", "semiconductor": "6H-SiC", "semiconductor_face": "(000-1)", "contact": "CoSb", "contact_structure": "relaxed from COD 1541039", "contact_space_group": "P6_3/mmc", "spin": "parallel moments", "terminating_element": null, "segregated_element": null, "method": "Periodic cells of alternating semiconductor and contact, each with two interfaces and its own orientation of the contact, which takes the strain. The learned potential PET-MAD chose each cell's endings and arrangement. Our DFT code then relaxed all but the semiconductor's middle in r²SCAN (PAW, 480 eV). A barrier joins r²SCAN's Fermi level to the bulk's HSE06 band edges through the electrostatic potential in that middle, with spin–orbit coupling in the valence edge. It is the named face's, and the interface energy is the mean of that face's and the opposite one's. The interface energy is against the bulk semiconductor and the strained contact, whose strain energy is the learned potential's, at the chemical potentials given, which are in the middle of any range that is left free, and against the pure element for any added atoms. That with no reservoir has each cell at the potentials that favour it least, of those that the two crystals allow. A relaxation has settled once its forces are under 0.12 eV/Å and the next step promises under 0.03 eV, or once they are under 0.35 eV/Å and two steps have gained under 0.03 eV.", "check_against_measurements": {"summary": "This method failed its comparison with measurements on such contacts. Against 8 published barriers of cleanly laid or reacted contacts on bare 6H-SiC, it was 0.39 eV off (root mean square), and 0.18 eV too high on average. Seven more, on oxygen-covered 3C-SiC, were 0.71 eV too low. Over all 15, the difference between two contacts was 0.51 eV off, which is worse than the 0.41 eV of predicting none, and had the right sign in only 12 of 23 pairs that differ by 0.2 eV or more. Most compounds, and interface energies, are unchecked. The calculated gaps are 0.11 to 0.14 eV under the measured ones in Hara's thesis (Kyoto University). So these values are this method's, and aren't known to be a real contact's.", "properties": {}}, "notes": ["with one cell, the barrier is that of the arrangement found, and another search could give a different one", "on this polar face the barrier is rough, as the potential's slope in the semiconductor's middle is followed in a straight line to the face", "every interface is clean and at 0 K; the search lets the outer 3 to 4 Å of each crystal mix, which for a reactive metal can take up most or all of the contact, as that may be only 11 Å thick", "the search is short and can miss the lowest arrangement, and the barriers have no image lowering or band bending", "the k-mesh is shifted to leave out the zone's centre, so states at a band's very edge aren't sampled; a negative barrier means that the Fermi level lies in the band, and its size is rough", "VASP supplied the band edges' small steps from the k-mesh to the true extrema, and the spin–orbit shift", "the learned potential has no spin; in r²SCAN the moments were set parallel and no other order was tried, though the real crystal may be antiferromagnetic or nonmagnetic", "the search could add or remove outer atoms, so the element that meets the contact needn't be the one that usually ends this face"], "caution": "Some of these results are doubtful; see the notes after them.", "electron_barrier_eV": 1.31, "hole_barrier_eV": 1.6, "hse06_band_gap_eV": 2.91, "interface_energy_J_per_m2": 1.75, "interface_energy_with_no_reservoir_J_per_m2": 2.12, "values_are": "means over the cells", "cells_without_a_result": 0, "barrier_standard_error_eV": 0.27, "barrier_standard_error_is": "from the 0.27 eV by which such a contact's cells usually scatter", "chemical_potentials_against_the_elements_eV": {"Si": -0.36, "C": -0.36, "Co": -0.04, "Sb": -0.04}, "cells": [{"contact_face": "(0001)", "contact_strains_percent": [0.5, 0.5], "area_angstrom2": 57.4, "formula": "C56Co24Sb20Si63", "electron_barrier_eV": 1.31, "hole_barrier_eV": 1.6, "interface_energy_J_per_m2": 1.75, "rough_electron_barrier_at_the_opposite_face_eV": 0.48, "k_mesh": [4, 4, 1], "largest_force_eV_per_angstrom": 0.224, "relaxation_settled": true, "thickest_mixed_layer_angstrom": 0.0, "contact_atoms": 44, "contact_atoms_over_3.6_angstrom_from_the_semiconductors": 28, "structure_from_the_learned_potential": {"lattice_angstrom": [[6.153, 5.329, 0.0], [-7.692, 2.664, 0.0], [1.706, -2.286, 35.378]], "species": ["Co", "Co", "Co", "Co", "Sb", "Sb", "Sb", "Sb", "Co", "Co", "Co", "Si", "Si", "Si", "Si", "Si", "Si", "Si", "C", "C", "C", "C", "C", "C", "C", "Si", "Si", "Si", "Si", "Si", "Si", "Si", "C", "C", "C", "C", "C", "C", "C", "Si", "Si", "Si", "Si", "Si", "Si", "Si", "C", "C", "C", "C", "C", "C", "C", "Si", "Si", "Si", "Si", "Si", "Si", "Si", "C", "C", "C", "C", "C", "C", "C", "Si", "Si", "Si", "Si", "Si", "Si", "Si", "C", "C", "C", "C", "C", "C", "C", "Si", "Si", "Si", "Si", "Si", "Si", "Si", "C", "C", "C", "C", "C", "C", "C", "Si", "Si", "Si", "Si", "Si", "Si", "Si", "C", "C", "C", "C", "C", "C", "C", "Si", "Si", "Si", "Si", "Si", "Si", "Si", "C", "C", "C", "C", "C", "C", "C", "Si", "Si", "Si", "Si", "Si", "Si", "Si", "Co", "Co", "Co", "Co", "Co", "Sb", "Sb", "Sb", "Sb", "Co", "Co", "Co", "Co", "Sb", "Sb", "Sb", "Sb", "Co", "Co", "Co", "Co", "Sb", "Sb", "Sb", "Sb", "Co", "Co", "Co", "Co", "Sb", "Sb", "Sb", "Sb"], "cartesian_positions_angstrom": [[2.807, 3.277, -14.322], [-0.192, 0.588, -14.272], [-4.009, 2.014, -14.186], [-0.996, 4.657, -14.16], [-0.139, 6.92, -13.268], [3.688, 5.48, -13.228], [-3.375, 4.297, -13.117], [0.539, 2.75, -12.982], [-1.866, 5.926, -11.842], [2.998, 3.496, -11.801], [1.767, 6.218, -11.772], [0.032, 1.835, -10.462], [0.002, 7.094, -10.403], [4.583, 4.466, -10.374], [-4.598, 4.436, -10.372], [1.516, 4.43, -10.35], [-3.06, 1.79, -10.33], [-1.544, 4.425, -10.316], [-6.155, 3.553, -9.834], [-1.497, 0.922, -9.82], [-1.541, 6.238, -9.758], [-3.077, 3.544, -9.742], [-0.011, 3.56, -9.741], [1.526, 6.214, -9.723], [3.071, 3.557, -9.715], [-6.155, 3.551, -7.895], [-1.524, 0.898, -7.886], [-1.544, 6.218, -7.866], [-0.002, 3.555, -7.85], [1.54, 6.218, -7.853], [-3.079, 3.551, -7.843], [3.074, 3.551, -7.845], [0.004, 0.003, -7.268], [3.088, 5.336, -7.262], [-4.623, 2.667, -7.256], [1.536, 2.658, -7.256], [-1.538, 2.663, -7.249], [-0.003, 5.334, -7.251], [-3.076, 5.33, -7.248], [-4.618, 2.667, -5.348], [-3.074, 5.331, -5.344], [-1.538, 2.662, -5.345], [0.001, 5.331, -5.345], [0.003, 0.002, -5.354], [1.539, 2.662, -5.348], [3.082, 5.332, -5.35], [-6.154, 3.553, -4.724], [3.077, 3.554, -4.727], [-3.077, 3.552, -4.725], [-1.537, 6.219, -4.725], [-1.535, 0.887, -4.725], [0.0, 3.552, -4.726], [1.541, 6.218, -4.727], [-6.153, 3.553, -2.831], [3.077, 3.553, -2.831], [-3.077, 3.553, -2.831], [-1.538, 6.217, -2.831], [-1.538, 0.888, -2.831], [0.0, 3.553, -2.831], [1.538, 6.217, -2.831], [0.0, 1.776, -2.204], [1.538, 4.441, -2.204], [-4.615, 4.441, -2.204], [4.615, 4.441, -2.204], [-3.077, 1.776, -2.204], [-1.538, 4.441, -2.204], [0.0, 7.105, -2.204], [0.0, 1.776, -0.317], [1.538, 4.441, -0.317], [-4.615, 4.441, -0.317], [4.615, 4.441, -0.317], [-3.077, 1.776, -0.317], [-1.538, 4.441, -0.317], [0.0, 7.105, -0.317], [-4.615, 2.664, 0.307], [-3.077, 5.329, 0.307], [-1.538, 2.664, 0.307], [0.0, 5.329, 0.307], [0.0, 0.0, 0.307], [1.538, 2.664, 0.307], [3.077, 5.329, 0.307], [-4.615, 2.664, 2.2], [-3.077, 5.329, 2.2], [-1.538, 2.664, 2.2], [0.0, 5.329, 2.2], [0.0, 0.0, 2.2], [1.538, 2.664, 2.2], [3.077, 5.329, 2.2], [0.0, 1.776, 2.831], [1.538, 4.441, 2.831], [-4.615, 4.441, 2.831], [4.615, 4.441, 2.831], [-3.077, 1.776, 2.831], [-1.538, 4.441, 2.831], [0.0, 7.105, 2.831], [0.006, 1.766, 4.721], [1.539, 4.438, 4.708], [-4.609, 4.431, 4.726], [4.61, 4.448, 4.717], [-3.07, 1.783, 4.725], [-1.548, 4.437, 4.718], [-0.003, 7.103, 4.716], [-6.141, 3.543, 5.37], [3.078, 3.545, 5.332], [-3.076, 3.551, 5.397], [-1.553, 6.215, 5.338], [-1.536, 0.895, 5.371], [-0.006, 3.546, 5.316], [1.543, 6.22, 5.32], [-0.015, 3.552, 7.183], [1.542, 6.215, 7.194], [3.072, 3.548, 7.21], [-1.553, 6.212, 7.22], [-6.127, 3.539, 7.277], [-1.539, 0.896, 7.28], [-3.077, 3.542, 7.324], [-0.005, 5.337, 7.762], [3.067, 5.303, 7.816], [1.525, 2.678, 7.821], [-7.678, 2.651, 7.836], [-3.093, 5.346, 7.911], [-1.515, 2.675, 7.937], [-4.608, 2.62, 7.946], [0.15, 5.196, 9.615], [1.301, 2.999, 9.651], [-1.465, 7.931, 9.683], [2.843, 5.286, 9.698], [-3.246, 5.454, 9.813], [-1.279, 2.985, 9.848], [-4.428, 2.212, 9.862], [4.568, 4.821, 11.011], [0.301, 1.622, 11.04], [-0.167, 6.793, 11.089], [-3.106, 3.639, 11.111], [2.717, 3.081, 11.282], [-5.356, 3.353, 12.444], [-1.72, 1.805, 12.436], [-2.242, 5.752, 12.549], [1.351, 4.733, 12.553], [3.719, 4.89, 13.552], [0.724, 2.443, 13.572], [-3.095, 3.617, 13.686], [-0.045, 6.416, 13.695], [3.017, 2.786, 14.921], [-0.8, 4.102, 14.941], [-0.071, 0.151, 14.894], [-3.882, 1.438, 14.936], [0.721, 2.33, 16.131], [-3.129, 3.685, 16.147], [3.805, 5.016, 16.122], [-0.052, 6.334, 16.147], [-5.443, 3.231, 17.372], [-1.58, 1.892, 17.382], [-2.362, 5.915, 17.379], [1.495, 4.559, 17.385], [0.726, 2.339, 18.642], [-3.126, 3.682, 18.593], [3.791, 5.007, 18.645], [-0.059, 6.346, 18.617], [3.019, 2.788, 19.844], [-0.828, 4.09, 19.818], [-0.026, 0.15, 19.876], [-3.897, 1.472, 19.805]]}, "structure_relaxed_in_r2scan": {"lattice_angstrom": [[6.153, 5.329, 0.0], [-7.692, 2.664, 0.0], [1.655, -2.339, 35.324]], "species": ["Co", "Co", "Co", "Co", "Sb", "Sb", "Sb", "Sb", "Co", "Co", "Co", "Si", "Si", "Si", "Si", "Si", "Si", "Si", "C", "C", "C", "C", "C", "C", "C", "Si", "Si", "Si", "Si", "Si", "Si", "Si", "C", "C", "C", "C", "C", "C", "C", "Si", "Si", "Si", "Si", "Si", "Si", "Si", "C", "C", "C", "C", "C", "C", "C", "Si", "Si", "Si", "Si", "Si", "Si", "Si", "C", "C", "C", "C", "C", "C", "C", "Si", "Si", "Si", "Si", "Si", "Si", "Si", "C", "C", "C", "C", "C", "C", "C", "Si", "Si", "Si", "Si", "Si", "Si", "Si", "C", "C", "C", "C", "C", "C", "C", "Si", "Si", "Si", "Si", "Si", "Si", "Si", "C", "C", "C", "C", "C", "C", "C", "Si", "Si", "Si", "Si", "Si", "Si", "Si", "C", "C", "C", "C", "C", "C", "C", "Si", "Si", "Si", "Si", "Si", "Si", "Si", "Co", "Co", "Co", "Co", "Co", "Sb", "Sb", "Sb", "Sb", "Co", "Co", "Co", "Co", "Sb", "Sb", "Sb", "Sb", "Co", "Co", "Co", "Co", "Sb", "Sb", "Sb", "Sb", "Co", "Co", "Co", "Co", "Sb", "Sb", "Sb", "Sb"], "cartesian_positions_angstrom": [[2.847, 3.354, -14.395], [-0.174, 0.667, -14.364], [-4.013, 2.084, -14.238], [-0.942, 4.705, -14.188], [-0.136, 6.99, -13.288], [3.67, 5.551, -13.2], [-3.315, 4.345, -13.146], [0.522, 2.733, -12.916], [-1.821, 5.938, -11.828], [3.016, 3.46, -11.833], [1.692, 6.261, -11.739], [0.038, 1.838, -10.439], [0.021, 7.097, -10.396], [4.6, 4.459, -10.384], [-4.6, 4.425, -10.379], [1.524, 4.437, -10.364], [-3.068, 1.786, -10.324], [-1.536, 4.422, -10.302], [-6.152, 3.548, -9.807], [-1.502, 0.915, -9.81], [-1.522, 6.23, -9.745], [-3.071, 3.545, -9.732], [0.001, 3.568, -9.722], [1.548, 6.208, -9.706], [3.079, 3.552, -9.731], [-6.152, 3.544, -7.884], [-1.527, 0.893, -7.883], [-1.548, 6.216, -7.865], [-0.001, 3.564, -7.845], [1.54, 6.209, -7.852], [-3.077, 3.544, -7.843], [3.064, 3.546, -7.862], [0.001, 0.001, -7.257], [3.087, 5.325, -7.257], [-4.617, 2.657, -7.246], [1.528, 2.654, -7.248], [-1.534, 2.661, -7.241], [-0.008, 5.339, -7.237], [-3.084, 5.327, -7.248], [-4.618, 2.661, -5.347], [-3.081, 5.332, -5.348], [-1.539, 2.66, -5.344], [-0.004, 5.334, -5.344], [0.001, 0.002, -5.351], [1.536, 2.658, -5.348], [3.08, 5.326, -5.352], [-6.152, 3.549, -4.722], [3.072, 3.551, -4.724], [-3.078, 3.554, -4.726], [-1.544, 6.22, -4.724], [-1.538, 0.885, -4.725], [-0.001, 3.555, -4.726], [1.54, 6.213, -4.724], [-6.153, 3.553, -2.831], [3.077, 3.553, -2.831], [-3.077, 3.553, -2.831], [-1.538, 6.217, -2.831], [-1.538, 0.888, -2.831], [0.0, 3.553, -2.831], [1.538, 6.217, -2.831], [0.0, 1.776, -2.204], [1.538, 4.441, -2.204], [-4.615, 4.441, -2.204], [4.615, 4.441, -2.204], [-3.077, 1.776, -2.204], [-1.538, 4.441, -2.204], [0.0, 7.105, -2.204], [0.0, 1.776, -0.317], [1.538, 4.441, -0.317], [-4.615, 4.441, -0.317], [4.615, 4.441, -0.317], [-3.077, 1.776, -0.317], [-1.538, 4.441, -0.317], [0.0, 7.105, -0.317], [-4.615, 2.664, 0.307], [-3.077, 5.329, 0.307], [-1.538, 2.664, 0.307], [0.0, 5.329, 0.307], [0.0, 0.0, 0.307], [1.538, 2.664, 0.307], [3.077, 5.329, 0.307], [-4.615, 2.664, 2.2], [-3.077, 5.329, 2.2], [-1.538, 2.664, 2.2], [0.0, 5.329, 2.2], [0.0, 0.0, 2.2], [1.538, 2.664, 2.2], [3.077, 5.329, 2.2], [0.0, 1.776, 2.831], [1.538, 4.441, 2.831], [-4.615, 4.441, 2.831], [4.615, 4.441, 2.831], [-3.077, 1.776, 2.831], [-1.538, 4.441, 2.831], [0.0, 7.105, 2.831], [0.014, 1.766, 4.724], [1.54, 4.443, 4.71], [-4.602, 4.428, 4.729], [4.613, 4.452, 4.72], [-3.066, 1.778, 4.729], [-1.554, 4.446, 4.722], [-0.004, 7.111, 4.717], [-6.134, 3.546, 5.378], [3.08, 3.544, 5.323], [-3.072, 3.544, 5.402], [-1.55, 6.224, 5.342], [-1.524, 0.9, 5.376], [-0.01, 3.55, 5.309], [1.538, 6.228, 5.317], [-0.012, 3.559, 7.174], [1.543, 6.22, 7.186], [3.071, 3.559, 7.201], [-1.551, 6.217, 7.23], [-6.128, 3.538, 7.292], [-1.53, 0.895, 7.292], [-3.073, 3.547, 7.336], [-0.0, 5.339, 7.763], [3.065, 5.31, 7.808], [1.525, 2.684, 7.809], [-7.672, 2.648, 7.87], [-3.1, 5.356, 7.92], [-1.508, 2.681, 7.939], [-4.602, 2.619, 7.955], [0.184, 5.192, 9.62], [1.292, 2.968, 9.638], [-1.457, 7.923, 9.732], [2.832, 5.304, 9.674], [-3.247, 5.488, 9.821], [-1.282, 3.012, 9.849], [-4.424, 2.207, 9.88], [4.522, 4.838, 10.997], [0.262, 1.662, 11.06], [-0.129, 6.746, 11.145], [-3.103, 3.674, 11.142], [2.709, 3.108, 11.292], [-5.358, 3.393, 12.382], [-1.754, 1.798, 12.42], [-2.276, 5.803, 12.549], [1.309, 4.773, 12.504], [3.681, 4.914, 13.588], [0.666, 2.424, 13.574], [-3.099, 3.631, 13.747], [-0.069, 6.472, 13.756], [2.995, 2.805, 14.874], [-0.807, 4.117, 14.896], [-0.137, 0.184, 14.852], [-3.902, 1.405, 14.896], [0.713, 2.358, 16.093], [-3.15, 3.678, 16.134], [3.78, 5.018, 16.144], [-0.081, 6.36, 16.138], [-5.479, 3.258, 17.326], [-1.567, 1.897, 17.348], [-2.392, 5.929, 17.343], [1.49, 4.555, 17.353], [0.709, 2.34, 18.57], [-3.148, 3.688, 18.523], [3.779, 5.021, 18.602], [-0.086, 6.35, 18.523], [2.968, 2.805, 19.852], [-0.841, 4.095, 19.76], [-0.05, 0.167, 19.846], [-3.932, 1.476, 19.774]]}}], "notes_on_the_results": {"notes": ["the search could add or remove atoms at the chemical potentials given, as if from a reservoir, and the interface energy includes what that gained; had the two crystals been their only source, with pure elements left over, the same cells would give 2.12 J/m², or less if those elements reacted in turn", "the learned potential has this contact's own cell up to 5% from r²SCAN's, so its choice of cells, and the strain energy that the interface energy rests on, are less sure"]}, "run_times": ["structure search with the learned potential PET-MAD (163 atoms): 1,147 s on 16 vCPUs (AMD EPYC).", "r²SCAN relaxation in our DFT code (163 atoms): 2,851 s on 16 vCPUs (Intel Xeon).", "r²SCAN single point in our DFT code (163 atoms): 4,422 s on 16 vCPUs (Intel Xeon)."]}